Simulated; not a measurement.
{"fragment": "Si", "formula": "Si", "covered_by": "O*, 16 in the cell, or 11.8 a nm²", "face": "Mo₃Si(110)", "about": "Part of a network of reactions for the thermal atomic layer deposition of Mo3Si on itself. The slab was cut from the crystal at rev-vdW-DF2's lattice (a = 4.891 Å), and is 6.7 Å thick, with its lowest 44% of atoms held and Si outermost. In rev-vdW-DF2 it had the lowest surface energy of 15 endings of 5 low-index faces that aren't polar, each in its smallest cell, at chemical potentials midway between those of the film's equilibria with its two neighbouring solids. In rev-vdW-DF2's tests of this slab with Cl, CO and an adatom, a finer k-mesh than the energies' moved an energy of adsorption by up to 0.008 eV (0.5%), a wider cell (where the site was the same) by 0.005 eV (0.3%), and more held layers by 0.05 eV (3.1%), where the percentages are of those energies' mean size.", "method": "Plane-wave PAW DFT in our DFT code. rev-vdW-DF2 made the structures and vibrations, from starts that learned potentials proposed, and r²SCAN+rVV10, optB88-vdW and RPBE are single points on those structures. optB88-vdW is close kin to rev-vdW-DF2, so their agreement shows little. RPBE has no dispersion, so it binds large fragments too weakly, to the slab and to each other. A star marks what is adsorbed. Energies are electronic, with no zero-point energy unless they say so. PET-MAD ran with D3 dispersion. The slab is Mo48Si24, with its lowest 32 atoms held, in a cell of 1.35 nm² by 22.5 Å, with a dipole correction. Its k-mesh is 2×2 shifted for structures and 3×3 shifted for energies, which are extrapolated from a Gaussian smearing of 0.2 eV. Each energy had a search for lower electronic states. rev-vdW-DF2's also tested for a magnet, and the other methods have spin only where it found one. In a bond or a structure the slab's atoms are marked (s) and the layer's (l), and z is from the slab's highest atom under the layer alone. Atoms count as bonded within 1.22 times the sum of their covalent radii plus 0.1 Å, and hollows of different stacking aren't told apart. Wavenumbers are with the slab held still, so by the reduced mass the stretch of a bond to one of its atoms is too low, by up to about half where that atom is much the lighter. The layer is held still too, so the stretch of a heavy atom's bond to one of its light atoms can be several times too low. The layer's copies are spectators, and whatever the equation names is added to them. Every structure has that same count, which stay whole on the slab but are arranged anew, and its energy is taken against the layer alone, as its own search arranged it, which needn't be the lowest way. What is added can squeeze the spectators into the rest of a small cell, which can cost more than on a wide face at this coverage. Only a metal atom that is added, bare or in a complex, may bond to spectators, and not if one of its ligands is their like. Any other bond to one counts as another species, and so as another step. Whether such a layer would form, or last at a process's temperature, isn't tested here.", "the_layer_alone_in_rev-vdW-DF2": {"copies_by_their_bonds": {"O to 2 Mo and 1 Si": 14, "O to 2 Si": 2}, "it_rebuilds_the_face": "It moves atoms of the slab by up to about 1.1 Å."}, "known_errors": ["Against 9 binding energies of H, O and small molecules on Ru, Rh and Ir, derived from measurements, the mean absolute error was 0.33 eV (29% of the mean size) in rev-vdW-DF2, 0.49 (43%) in r²SCAN+rVV10, 0.33 (29%) in optB88-vdW and 0.29 (25%) in RPBE. In rev-vdW-DF2, all of them were too strong. RPBE's error is mostly that of NH₃ and two alkanes, which it binds too weakly or not at all. In rev-vdW-DF2, 7 differences between them of over 0.2 eV (0.61 on average) were 25% off, and 100% had the right sign. So rev-vdW-DF2 missed our pass mark (0.2 eV and 25%, with differences under 50% off and 85% right in sign). Trends between faces are barely tested. No measured case had a halogen, a precursor or a large ligand, or was on Mo or a compound.", "No measured case had B, Si, P, a bare cluster or a C–C scission, and the error in an energy of formation grows with each atom.", "That check is of clean faces. Among spectators only two values were checked, water's binding among O on Ru and CO's barrier to burning among O on Rh (with 0.44 of a layer, against the measured 0.5), and the mean absolute error was 0.18 eV (20% of the mean size) in rev-vdW-DF2, 0.33 (37%) in r²SCAN+rVV10, 0.18 (21%) in optB88-vdW and 0.27 (30%) in RPBE. These are too few for a pass.", "A lower arrangement may exist. A fragment that is no step's reactant has seldom had such a start.", "Of 161 random states and tops on covered faces, a search twice as long from another seed found one lower by over 0.1 eV for 29 (18%), by 1.12 eV at most, and only a higher one for 25. It found one for 1 of the 2 that had none.", "In 14 random cases with no spin in the narrower cells, VASP's r²SCAN+rVV10 gave the saddles' heights over their two ends within 0.008 eV of this program's on average (1.0% of their mean size), and 0.04 eV at worst."], "search": "The learned potential PET-MAD relaxed 120 starts, and then 64 changes to the lowest. Some were set aside, as it bonded to a spectator (37 starts); one of the slab's atoms left its site (5 starts). Another learned potential relaxed the lowest again. DFT relaxed 4 of the proposed structures.", "reaction": "SiH4(g) → Si* + 2 H2(g)", "its_energy_eV": {"covered": {"rev-vdW-DF2": 0.05, "r²SCAN+rVV10": -0.03, "optB88-vdW": 0.19, "RPBE": 0.47, "range": "0.50 eV, 270% of their mean size (0.22 eV without RPBE)", "signs": "too near zero to tell"}, "clean": {"rev-vdW-DF2": -0.57, "r²SCAN+rVV10": -0.52, "optB88-vdW": -0.39, "RPBE": -0.3}}, "rise_from_the_clean_face_eV": {"rev-vdW-DF2": 0.63, "r²SCAN+rVV10": 0.48, "optB88-vdW": 0.58, "RPBE": 0.76, "range": "0.28 eV, 46% of their mean size (0.15 eV without RPBE)", "signs": "agree"}, "in_rev-vdW-DF2": {"bonded": "Si to 3 Mo and 3 Si", "bonded_on_the_clean_face": "Si to 3 Mo and 1 Si", "bonds_to_the_slab_Å": {"Si1–Si(s)": [2.34, 2.47, 2.76], "Si1–Mo(s)": [2.68, 2.76, 2.83]}, "bader_charge_e": -0.07, "work_function_eV": {"the_layer_alone": 5.89, "with_it": 5.9}, "wavenumbers_cm-1": "176 225 326", "to_the_nearest_spectators_Å": ["Si1–O(l) 3.07", "Si1–O(l) 3.45", "Si1–O(l) 3.80"], "structure_Å": "Si1 0.00 0.00 0.33; Mo(s) -0.68 1.02 -2.14; Mo(s) 1.22 -0.47 -2.18; Mo(s) -1.39 -1.80 -1.07; Si(s) 1.45 1.69 -0.38; Si(s) -2.58 0.38 -0.57; Si(s) 1.09 -2.13 -0.28; O(l) -0.18 -3.06 0.22; O(l) 1.21 3.23 0.27; O(l) -2.90 -2.46 0.35"}, "notes_on_the_results": {"doubts": ["Si*, with the layer, moves an atom of the slab by about 1.08 Å, so it doesn't simply lie on the face as that was cut."]}, "run_times": ["a search for a fragment's layers with the learned potential PET-MAD (104 atoms): 3,660 s on 16 vCPUs (AMD EPYC).", "anneals by molecular dynamics, and relaxations with a learned potential, and not DFT (88 atoms): 90 s on one shared H100.", "relaxations with a learned potential, and not DFT, 2 runs (88 to 89 atoms): 2 s each on one shared H100.", "rev-vdW-DF2 relaxation of a slab in our DFT code, 9 runs (88 to 89 atoms): 62 to 171 s each on 16 vCPUs (AMD EPYC, Intel Xeon).", "rev-vdW-DF2 single point on a slab in our DFT code, with a search for lower electronic states, 3 runs (88 to 89 atoms): 33 to 503 s each on 16 vCPUs (AMD EPYC).", "a search for a fragment's poses with the learned potential PET-MAD (73 atoms): 58 s on 16 vCPUs (AMD EPYC).", "a search for a fragment's poses among spectators with the learned potential PET-MAD (89 atoms): 596 s on 16 vCPUs (Intel Xeon).", "r²SCAN+rVV10 single point on a slab in our DFT code, with a search for lower electronic states, 2 runs (88 to 89 atoms): 220 to 316 s each on 16 vCPUs (AMD EPYC, Intel Xeon).", "optB88-vdW single point on a slab in our DFT code, with a search for lower electronic states, 2 runs (88 to 89 atoms): 58 to 63 s each on 16 vCPUs (AMD EPYC).", "RPBE single point on a slab in our DFT code, with a search for lower electronic states, 2 runs (88 to 89 atoms): 36 to 64 s each on 16 vCPUs (AMD EPYC).", "rev-vdW-DF2 force constants of an adsorbate by finite differences in our DFT code (89 atoms): 97 s on 16 vCPUs (AMD EPYC)."]}